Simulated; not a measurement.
{"formula": "K3NaNp2Se6", "space_group": "C2/m", "property": "altermagnetism and spin splitting", "method": {"name": "r²SCAN+rVV10", "program": "dft", "known_error": "Its classing of a given order agreed with a second analysis for all 137 antiferromagnets in our tests, so it is as sure as the calculated order and structure."}, "notes": ["These values belong to the calculated collinear order, which may well not be the real one, and another order would have others.", "In the calculated order, spins are opposed in half of the Np–Np pairs at 4.24 Å and in all at 4.27 Å. The real crystal's pattern can be another.", "The values leave out spin–orbit coupling.", "The remaining notes are on the crystal's structure and ground state.", "A partly filled 5f shell has several states in r²SCAN, and a calculation can end in one that is up to 0.1 eV per atom above the lowest, with another gap and another ranking of the magnetic orders.", "The moments on neptunium are the spins alone, without the orbital moment, which opposes the spin and is usually as large or larger. The real moments on neptunium, and their order, may be quite different, or they may vanish.", "r²SCAN puts the filled 5f levels of neptunium too high and the empty ones too low, so the real gap may be much wider than r²SCAN's.", "With spin–orbit coupling a gap in r²SCAN+rVV10 is usually too narrow, so it needn't be nearer the real one than the gap without.", "r²SCAN+rVV10 can choose the wrong magnetic order, or give one to a crystal that really has none."], "caution": "The crystal's structure or ground state is in some doubt; see the notes after the results.", "structure": {"cell": {"a": 7.355, "b": 12.734, "c": 7.889, "beta": 108.02}, "sites": [["K", "2a", 0, 0, 0], ["K", "4g", 0, 0.3424, 0], ["Na", "2d", 0, 0.5, 0.5], ["Np", "4h", 0, 0.1675, 0.5], ["Se", "4i", 0.2148, 0, 0.7053], ["Se", "8j", 0.2479, 0.3222, 0.7095]], "relaxed_in": "r²SCAN+rVV10", "starting_structure": "a calculated one from the Alexandria database"}, "values": {"is_altermagnet": false, "largest_spin_moment_within_a_sphere_μB": 3.05}, "ground_state": {"method": "r²SCAN+rVV10", "program": "dft", "energy_above_hull_meV_per_atom": 0, "magnetic_order": "antiferromagnetic"}, "notes_on_the_results": {"notes": ["It isn't an altermagnet, since a translation takes one spin's atoms to the other's, which makes the two spins' bands the same at every k-point. None of the orders that were searched is one.", "The remaining notes are on the crystal's structure and ground state.", "The ground state's band edges weren't searched for again with spin–orbit coupling, so its gap with that may be too wide."]}}